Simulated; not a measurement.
{"film": "amorphous In–Ga–Zn oxide (In:Ga:Zn = 3:1:1)", "defect": "one H in an oxygen vacancy", "method": "Plane-wave PAW DFT in VASP 6.6.1, with the potentials In_d, Ga_d_GW, Zn, O and H, at 450 eV, in a periodic amorphous cell of about 72 metal atoms, made self-consistent at the one k-point (¼, ¼, ¼). Each run begins with a rough one in PBEsol, which in a charged cell gives a BRMIX warning, as it starts from neutral atoms. Every run is a single point at a structure that r²SCAN relaxed in our DFT code, in a cell that a learned potential had quenched. A defect's structure is a minimum from a search about one site. It needn't be the lowest there, nor its charge the stable one. The cell has one defect for about 100 O, and a uniform background cancels any charge. Its O are matched to the perfect film's by the least movement, which also names any vacant site, and a distance from the defect is from the nearest of that site and its H. r²SCAN and LAK are meta-GGAs, and HSE06 is a screened hybrid. A quadrupole coupling, as NMR sees it, is C_Q = eQV_zz/h, where V_zz is the largest principal value in size of the electric field gradient at the nucleus, with the atoms at rest and no spin. η is that tensor's asymmetry, from 0 to 1, and near 1 the sign of C_Q means little. Q is 2.85783 for ²H, −25.58 for ¹⁷O, 772 for ¹¹⁵In, 107 for ⁷¹Ga and 122 for ⁶⁷Zn, in mb (Pyykkö, Mol. Phys. 116, 1328, 2018), the last good to 8%. The cores are frozen, so their polarisation is left out. The atoms described are any H, any hydroxyl's O, the nearest metal to any H on metal and, where electrons are trapped, the nearby metal or pair of metals whose spheres gain most s electrons in r²SCAN. Beside an H, those must also match the metals that hold the electrons in our DFT code. If that leaves no O or no metal, the most changed one is added, which is that within 4 Å whose 1s level the defect moves most, up or down. In, Ga and Zn count as bonded to O within 2.65, 2.35 and 2.5 Å, and to H within 2.45, 2.2 and 2.25, and H to O within 1.3.", "film's_making": "The film is modelled by 8 cubic, periodic and stoichiometric cells of 168 atoms, with no surface and no hydrogen of their own. A learned potential cooled each from a melt, at 10 K/ps from 1,900 to 700 K, at no pressure. r²SCAN relaxed the cells to zero pressure, though a cube keeps a shear stress of about 1 GPa, and aged them: it put a vacancy (neutral, and +2) or a proton at each O, or a hydride beside each metal atom, relaxed, undid that and relaxed again, and kept any form that was over 0.04 eV lower with no O–O or metal–metal bond. A wider search can still find lower ones. A sputtered or ALD film isn't made so, and its structure may differ.", "known_errors": "Against PySCF's r²SCAN with all electrons in 11 small molecules, the gradients at In, Ga and Zn were on average 10 to 12% too small with the usual potentials, and 2 to 4% with semicore ones, which free the next s and p shells. With either they were about 4% too small at O, and 3% too large at H. In four cells of amorphous InGaZnO₄, semicore potentials raised In's by 10%, Ga's by 9% and Zn's by 4%. No value here is corrected for that. In five defects' cells with the usual potentials, a cutoff of 600 eV or four k-points moved an element's in r²SCAN by under 1% on average. No larger cell was tried, and no second code has repeated a film.", "lab_check": "Against seven measured couplings of Zn, Ga and O in crystalline oxides and hydroxides, r²SCAN's median miss was 20%, which misses our bar of 15%, LAK's 20% and HSE06's 18%. r²SCAN's were 20 to 26% too small at three Ga, 43% at the one Zn, and up to 17% too large at three O. With semicore potentials, which we tried afterwards, its median miss was 18%. We found none at In or H, or in a film.", "series": "Quadrupole couplings: single H atoms in oxygen vacancies in amorphous In–Ga–Zn oxide (In:Ga:Zn = 3:1:1)", "cell": {"name": "cell 6, site 84", "atoms_with_no_defect": "In42 Ga14 Zn14 O98", "side_Å": 13.04, "film's_density_g/cm³": 6.27}, "charge": "−1", "hydrogen_is": "H on metal", "metals_about_the_vacant_site_in_the_perfect_film": "In4", "atoms_within_4_Å_of_the_defect_or_described_below,_by_their_numbers_in_this_cell,_xyz_in_Å": "the vacant site: -0.03 -0.40 -0.12; H 167: 0.00 0.00 0.00; In 22: -1.69 0.90 -0.66; In 16: 1.63 0.88 -1.00; In 36: -0.26 -1.76 1.92; In 15: -0.21 -2.09 -2.06; O 84: -1.32 -0.29 -2.38; O 97: 0.01 2.12 -1.62; O 165: 1.37 -0.48 -2.59; O 115: 1.34 -2.89 -0.97; O 134: -1.83 -0.21 2.40; O 98: -1.56 2.55 0.72; O 131: 2.77 1.36 0.56; O 105: 2.05 -1.14 2.41; O 86: -2.06 -2.90 -1.24; O 78: 0.40 1.90 2.90; Ga 55: 0.80 -3.72 0.58; O 136: -3.52 -0.08 -0.19; Ga 43: -0.25 3.53 -0.37; In 29: -0.01 0.92 -3.62; In 26: -1.74 1.94 2.83; O 101: -2.28 -2.84 1.88; In 28: 2.07 2.78 1.99", "about_this_form": ["A wider search in r²SCAN has since found a lower form at this site and charge.", "In r²SCAN this form's highest filled level lies over the conduction edge or within 0.3 eV of it, so in a larger cell the band may take its electrons.", "Its H is bonded as at charge +1, and metals nearby trap the two further electrons. Except in Ga-rich films with no In, such forms nearly always lie over their site's form at +1 in HSE06, even with the Fermi level at the conduction edge."], "nuclei": [{"nucleus": "²H of atom 167", "is": "an H on metal", "neighbours_(and_how_many_O_each_metal_has)": "In at 2.02 Å (5 O), In at 2.11 Å (4 O); nearest O at 2.67 and 2.74 Å", "C_Q_MHz": {"r²SCAN": -0.021, "LAK": -0.022, "HSE06": -0.022}, "η": {"r²SCAN": 0.82, "LAK": 0.81, "HSE06": 0.86}}, {"nucleus": "¹⁷O of atom 105", "is": "the most changed O within 4 Å", "neighbours_(and_how_many_O_each_metal_has)": "In at 2.20 Å (6 O), In at 2.25 Å (6 O), In at 2.34 Å (6 O), In at 2.44 Å (4 O)", "from_the_defect_Å": 3.35, "in_the_perfect_film": "In at 2.14 Å (5 O), In at 2.32 Å (6 O), In at 2.34 Å (6 O), In at 2.41 Å (6 O)", "moved_from_there_Å": 0.22, "in_the_perfect_film_in_r²SCAN": {"C_Q_MHz": 3.43, "η": 0.87}, "C_Q_MHz": {"r²SCAN": 2.5, "LAK": 2.3, "HSE06": 2.76}, "η": {"r²SCAN": 0.82, "LAK": 0.92, "HSE06": 0.82}}, {"nucleus": "¹¹⁵In of atom 22", "is": "the nearest metal to an H on metal", "neighbours": "O at 2.13, 2.13, 2.16, 2.20 and 2.31 Å; H at 2.02 Å; nearest metal Ga at 3.02 Å", "from_the_defect_Å": 2.02, "in_the_perfect_film": "O at 2.13, 2.14, 2.18, 2.20, 2.22 and 2.26 Å; nearest metal Ga at 3.00 Å", "moved_from_there_Å": 0.03, "in_the_perfect_film_in_r²SCAN": {"C_Q_MHz": 130, "η": 0.46}, "C_Q_MHz": {"r²SCAN": 154, "LAK": 153, "HSE06": 162}, "η": {"r²SCAN": 0.26, "LAK": 0.27, "HSE06": 0.26}}, {"nucleus": "¹¹⁵In of atom 36", "is": "a metal with a share of the trapped electrons", "neighbours": "O at 2.22, 2.25, 2.29 and 2.44 Å; nearest metal Ga at 2.60 Å", "from_the_defect_Å": 2.46, "in_the_perfect_film": "O at 2.10, 2.12, 2.14, 2.26 and 2.26 Å; nearest metal Ga at 3.19 Å", "moved_from_there_Å": 0.43, "s_electrons_gained_in_r²SCAN": 0.2, "in_the_perfect_film_in_r²SCAN": {"C_Q_MHz": 303, "η": 0.34}, "C_Q_MHz": {"r²SCAN": -393, "LAK": -408, "HSE06": -418}, "η": {"r²SCAN": 0.9, "LAK": 0.84, "HSE06": 0.87}}, {"nucleus": "⁷¹Ga of atom 55", "is": "a metal with a share of the trapped electrons", "neighbours": "O at 1.84, 1.87 and 1.87 Å; nearest metal In at 2.60 Å", "from_the_defect_Å": 3.5, "in_the_perfect_film": "O at 1.89, 1.90, 1.93, 2.09 and 2.17 Å; nearest metal Zn at 2.83 Å", "moved_from_there_Å": 1.68, "s_electrons_gained_in_r²SCAN": 0.14, "in_the_perfect_film_in_r²SCAN": {"C_Q_MHz": 15.6, "η": 0.88}, "C_Q_MHz": {"r²SCAN": -17.4, "LAK": 17.8, "HSE06": -18.0}, "η": {"r²SCAN": 0.98, "LAK": 0.86, "HSE06": 0.96}}], "other_atoms_within_4_Å": {"columns": "the atom (and its neighbours), its distance from the defect in Å, C_Q in MHz in the perfect film in r²SCAN, the same here in r²SCAN, LAK and HSE06, and η here in r²SCAN", "rows": ["In 16 (4 O and 1 H, was 5 O) 2.11 -278 -295 -293 -314 0.75", "In 15 (5 O, was 6 O) 2.58 -162 -181 -180 -192 0.79", "O 84 (In3Zn) 2.61 1.77 2.65 2.53 2.72 0.32", "O 97 (In3Ga) 2.67 -3.15 3.42 -3.20 -3.55 1.00", "O 165 (In3Ga) 2.84 -2.47 -2.83 -2.70 -2.92 0.15", "O 115 (InGaZn) 2.97 4.81 6.11 5.69 6.44 0.20", "O 134 (In3Ga) 3.02 -1.28 0.82 0.81 -0.89 0.92", "O 98 (In3Ga) 3.08 -1.78 -1.70 -1.64 -1.72 0.86", "O 131 (In3Ga) 3.14 2.84 3.02 2.85 3.16 0.90", "O 86 (In2Ga, was In3Ga) 3.41 2.27 3.26 3.04 3.46 0.62", "O 78 (In3) 3.49 5.35 5.64 5.13 5.98 0.46", "O 136 (In4) 3.51 -1.73 2.01 -1.87 2.15 0.89", "Ga 43 (4 O) 3.56 23.2 24.9 24.9 25.9 0.94", "In 29 (6 O) 3.74 -205 167 166 174 0.89", "In 26 (6 O) 3.85 -239 195 195 207 0.98", "O 101 (In2Ga) 3.87 4.58 -3.37 -3.23 -3.52 0.73", "In 28 (5 O) 3.99 163 168 165 178 0.67"]}, "run_times": ["r²SCAN ground state, with core levels and field gradients, in VASP, 2 runs (168 atoms): 669 to 889 s each on 16 vCPUs (Intel Xeon).", "LAK ground state, with core levels and field gradients, in VASP (168 atoms): 940 s on 16 vCPUs (Intel Xeon).", "HSE06 ground state, with core levels and field gradients, in VASP (168 atoms): 3,065 s on 16 vCPUs (Intel Xeon)."]}